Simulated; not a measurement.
{"material": "A free film of tetragonal (P4₂/nmc) Hf0.5Zr0.5O2 with (110) faces, 6 layers of cations thick, at its crystal's own lattice, with 1 × (3 O replaced by 2 N) on each face of the cell", "series": ["A free film of tetragonal (P4₂/nmc) Hf0.5Zr0.5O2 with (110) faces, 6 layers of cations thick, at its crystal's own lattice, with both faces ended alike. What changes is the ending.", "A free film of Hf0.5Zr0.5O2 with faces that come from the fluorite cube's {100}, 6 layers of cations thick, at its crystal's own lattice, with 1 × (3 O replaced by 2 N) on each face of the cell. What changes is the phase and its face."], "method": "Plane-wave PAW DFT in VASP 6.6.1, with static nuclei and a 600 eV cutoff, on a neutral periodic film of Hf6Zr6O18N4 with 14 Å of vacuum and a dipole correction. It was cut from the crystal's r²SCAN+rVV10 structure (indexed on a cell of 3.580, 3.580 and 5.181 Å at 90.0°, 90.0° and 90.0°), with a face of 5.062 × 5.181 Å at 90.0°. Hf and Zr fill alternate planes, which cross the film. Energies are on a 2×2 k-mesh that is shifted off Γ. Levels are on a 2×2 one with Γ, which can miss a band's edge, and so are HSE06's energies, as differences from r²SCAN+rVV10's. One-shot HSE06 is HSE06's energy and levels on r²SCAN+rVV10's orbitals, without self-consistency. There is no vibrational energy, substrate or electrode. The learned potential PET-MAD, with an electrostatic term of ours, relaxed 818 arrangements of a face on 1 cut of the crystal, with the inside held, and then 42 whole films. It also relaxed 11 starts made from the forms that like films take at another thickness or strain, in a smaller cell or in a like compound, or from its own with Hf and Zr exchanged. This film comes from such a start. With steps from PET-MAD, r²SCAN+rVV10 relaxed 6 structures, and this is the lowest that keeps the phase. The others ended -0.22, -0.67, -0.70, -0.70 and -1.56 eV from it. No larger cell was searched, and no other phase unless this film or a like one fell into it. Every atom was free, with no symmetry. The other functionals' values are single points on that structure and on its crystal's. By our own marks, a film keeps its phase if at most a twentieth of its middle layers' bonds break, as few are new, and as vectors they lie within 0.3 Å of the crystal's on average, and keep 40% of the differences between their lengths. A bond that moves by over 1.2 Å counts as broken.", "known_errors": ["We have no measured energy for this sort of ending.", "The crystals' ionisation energies in HSE06, one-shot or self-consistent, against 9 from photoemission on oxides and GaN: 7% off on average (our mark is 10%), and 3 are too large in size; the changes between them are 71% off (mark 50%), and 24 of 27 go the right way. This missed our marks.", "A search with twice the effort, from another seed, found a lower form, by over 0.02 J/m², in 3 of 34 films with an ending or moved ions that keep their phase. The largest gain was 0.09 J/m², or 8% of their mean surface energy.", "The records give the forms so found, but a film with no such start may have missed as much.", "In PBEsol, Quantum ESPRESSO's energies for each area differ from VASP's by 1.1% on average, in 82 of our bare films.", "On average over the 306 of our bare Hf0.5Zr0.5O2 films that had both, one-shot HSE06 differs from self-consistent HSE06 by 0.2% in the energy for each area, +0.05 eV (+0.6%) in the ionisation energy and +0.13 eV (+2.4%) in the gap."], "doubts": ["Some of these results are doubtful; see the notes after them."], "thickness_at_the_crystal's_density_nm": 1.52, "r²SCAN+rVV10_phase": "Of the 48 bonds that its middle has as cut, it has broken 1, and it has made 0 new. As vectors they lie 0.22 Å from the crystal's, and have 75% of the differences between their lengths. The coordination there is 6.9. So it keeps its phase. It is only metastable, as another film that was found lies 1.56 eV a cell (130 meV per cation) lower in r²SCAN+rVV10, at the same lattice. Of the 48 bonds that that one's middle has as cut, it has broken 6, and it has made 0 new. As vectors they lie 0.62 Å from the crystal's, and have 35% of the differences between their lengths. The coordination there is 6.8. So it has left its phase, as it was cut. Of the compound's crystals that we calculated, each turned and strained to fit, the nearest to its middle is monoclinic (P2₁/c), with the atoms a root-mean-square 0.24 Å off, and the next is non-polar orthorhombic (Pbcn), at 0.35 Å. That is no close fit.", "energies": {"about": "The film's energy over that of its crystal and the gases, for the area of its two faces, so it's their mean. The cell takes up 4 NH3 and gives off 6 H2O, as free molecules at 0 K.", "surface_energy_J_per_m2": {"r²SCAN+rVV10": 5.396, "r²SCAN": 5.072, "PBEsol": 4.634, "LDA": 5.158, "one-shot HSE06": 4.644, "HSE06": 4.642, "spread_as_percent_of_the_main_value": 14}, "the_compound's_usual_phase": "monoclinic (P2₁/c)", "the_film's_energy_over_that_phase's_crystal_and_the_gases_meV_per_cation": {"r²SCAN+rVV10": 1566.9, "r²SCAN": 1497.9, "PBEsol": 1370.8, "LDA": 1491.8, "one-shot HSE06": 1392.9, "HSE06": 1391.3}, "its_own_crystal's_part_of_that_meV_per_cation": {"r²SCAN+rVV10": 94.9, "r²SCAN": 114.1, "PBEsol": 106.6, "LDA": 84.7, "one-shot HSE06": 125.9, "HSE06": 124.8}, "coverage": "3.81 × (3 O replaced by 2 N) per nm²", "energy_of_the_change_from_the_bare_film_eV": {"for": "each (3 O replaced by 2 N)", "r²SCAN+rVV10": 5.243, "r²SCAN": 5.16, "PBEsol": 4.536, "LDA": 4.86, "one-shot HSE06": 4.634, "HSE06": 4.634, "methods_agree_on_the_sign": "yes"}}, "r²SCAN+rVV10_stress": {"about": "The film's stress beyond its crystal's, as the mean of its two faces. It's positive where a face would shrink, and x is along the cell's first axis.", "surface_stress_N_per_m": {"xx": -2.55, "yy": 1.61, "xy": -0.48}}, "levels_eV": {"the_top's_vacuum_over_the_bottom's": {"r²SCAN+rVV10": 1.64, "r²SCAN": 1.65, "PBEsol": 1.54, "LDA": 1.51, "HSE06": 1.74}, "about_the_edges": "Against the vacuum beside each face. The film's own edges are its last filled and first empty levels, wherever in the film they lie. The crystal's edges are those of the bulk, placed by the mean potential at the middle layers' cations, so they leave out surface states and confinement.", "the_film's_own_edges": {"r²SCAN+rVV10": {"top": {"ionisation_energy": 6.88, "electron_affinity": 4.33}, "bottom": {"ionisation_energy": 5.24, "electron_affinity": 2.69}, "gap": 2.55}, "one-shot HSE06": {"top": {"ionisation_energy": 7.49, "electron_affinity": 4.05}, "bottom": {"ionisation_energy": 5.85, "electron_affinity": 2.41}, "gap": 3.45}, "HSE06": {"top": {"ionisation_energy": 7.49, "electron_affinity": 4.14}, "bottom": {"ionisation_energy": 5.76, "electron_affinity": 2.4}, "gap": 3.35}}, "the_crystal's_edges": {"r²SCAN+rVV10": {"top": {"ionisation_energy": 8.39, "electron_affinity": 3.58}, "bottom": {"ionisation_energy": 6.75, "electron_affinity": 1.94}, "gap": 4.81}, "one-shot HSE06": {"top": {"ionisation_energy": 9.1, "electron_affinity": 3.06}, "bottom": {"ionisation_energy": 7.46, "electron_affinity": 1.43}, "gap": 6.03}, "HSE06": {"top": {"ionisation_energy": 9.1, "electron_affinity": 3.17}, "bottom": {"ionisation_energy": 7.37, "electron_affinity": 1.43}, "gap": 5.94}}, "change_in_the_crystal's_ionisation_energy_from_the_bare_film_as_the_faces'_mean": {"r²SCAN+rVV10": -0.6, "one-shot HSE06": -0.59, "HSE06": -0.65, "methods_agree_on_the_sign": "yes"}}, "r²SCAN+rVV10_structure": {"about": "Coordinations are Hoppe's effective ones, with their weighted bond lengths. An anion's charge is Bader's, with its hydrogens'. A face's anions are those down to 1.2 Å under its outer layer of cations.", "space_group_within_0.05_A": "P1", "its_cut_leaves_two_like_faces": true, "the_crystal": {"coordination": 6.7, "bond_A": 2.15, "bader_charge_e": 2.68, "anions": ["8 O on 4 cations at 2.22 Å, -1.34 e"]}, "layers_of_cations_from_the_top": {"coordination": [4.9, 6.2, 6.9, 6.8, 6.2, 4.8], "bond_A": [2.087, 2.154, 2.162, 2.16, 2.143, 2.058], "bader_charge_e": [2.47, 2.58, 2.68, 2.67, 2.57, 2.41]}, "spacings_between_them_A": [2.46, 2.549, 2.536, 2.534, 2.318], "their_changes_from_the_crystal's_percent": [-2.8, 0.7, 0.2, 0.1, -8.4], "each_face's_anions_and_any_foreign_ones_inside": {"top": ["2 N on 4 cations at 2.20 Å, -1.73 e", "2 O on 2 cations at 2.03 Å, -1.29 e"], "bottom": ["1 N on 4 cations at 2.16 Å, -1.66 e", "1 O on 2 cations at 2.03 Å, -1.29 e", "2 O on 3 cations at 2.13 Å, -1.35 e"], "inside": ["1 N on 4 cations at 2.05 Å, -1.59 e"]}, "cell_A": [[5.062, 0.0, 0.0], [0.0, 5.181, 0.0], [0.0, 0.0, 28.9]], "fractional_positions": {"O": "0.7837 0.2241 0.7572; 0.2951 0.7222 0.7340; 0.7849 0.2051 0.6704; 0.3055 0.6867 0.6035; 0.7630 0.2767 0.5883; 0.2730 0.2012 0.5822; 0.7832 0.7655 0.5820; 0.2618 0.7830 0.5061; 0.7368 0.2179 0.5038; 0.2490 0.2941 0.4959; 0.7458 0.7183 0.4946; 0.7311 0.2972 0.4200; 0.2314 0.7235 0.4125; 0.2427 0.2162 0.4088; 0.7303 0.7968 0.4056; 0.6371 0.7393 0.3176; 0.1278 0.8416 0.3014; 0.7018 0.2923 0.2428", "Zr": "0.0139 0.9904 0.7179; 0.5373 0.0008 0.6296; 0.9976 0.0103 0.5419; 0.5004 0.0020 0.4557; 0.9969 0.0167 0.3636; 0.4780 0.0750 0.2870", "Hf": "0.5599 0.4465 0.7160; 0.0133 0.4652 0.6341; 0.5062 0.4994 0.5453; 0.9990 0.5060 0.4560; 0.4899 0.4928 0.3728; 0.9132 0.4952 0.2889", "N": "0.7927 0.7115 0.6779; 0.2801 0.2271 0.6778; 0.7271 0.2448 0.3328; 0.2321 0.3278 0.3197"}}, "notes_on_the_results": {"doubts": ["Any faces with which it leaves its phase are passed over, so its faces needn't be those that it has at other thicknesses.", "The like films of HfO2 and ZrO2 take a lower and more distorted form, with which this one fails our marks.", "The bare film that its change counts from is only metastable, 0.64 J/m² over one that has left the phase, in r²SCAN+rVV10.", "No barrier towards the lower film was calculated, so this one may only rest on a shoulder on the way there."]}, "run_times": ["a crystal's r²SCAN+rVV10 relaxation in VASP, with steps from PET-MAD, 5 runs (12 to 24 atoms): 246 to 776 s each on 16 vCPUs (AMD EPYC, Intel Xeon).", "a search of the faces with the learned potential PET-MAD, 5 runs (34 to 36 atoms): 218 to 513 s each on 16 vCPUs (AMD EPYC, Intel Xeon).", "a film's r²SCAN+rVV10 relaxation in VASP, with steps from PET-MAD, 10 runs (34 to 36 atoms): 478 to 2,148 s each on 16 vCPUs (AMD EPYC, Intel Xeon).", "relaxations with the learned potential PET-MAD, 8 runs (34 to 36 atoms): 34 to 80 s each on 8 vCPUs (AMD EPYC, Intel Xeon).", "a film's single points in VASP, in r²SCAN+rVV10, r²SCAN, PBEsol and the LDA, with Bader's charges by critic2, 2 runs (34 to 36 atoms): 502 to 572 s each on 16 vCPUs (AMD EPYC).", "a film's one-shot HSE06 single point in VASP, after one in r²SCAN+rVV10, 2 runs (34 to 36 atoms): 286 to 319 s each on 16 vCPUs (AMD EPYC, Intel Xeon).", "a film's HSE06 single point in VASP, after one in r²SCAN+rVV10, 2 runs (34 to 36 atoms): 1,949 to 3,234 s each on 32 vCPUs (AMD EPYC).", "a crystal's single points in VASP, in r²SCAN+rVV10, r²SCAN, PBEsol and the LDA, with Bader's charges by critic2 (12 atoms): 136 s on 8 vCPUs (Intel Xeon).", "a crystal's one-shot HSE06 single point in VASP, after one in r²SCAN+rVV10, 3 runs (12 atoms): 97 to 210 s each on 8 vCPUs (AMD EPYC).", "a crystal's HSE06 single point in VASP, after one in r²SCAN+rVV10 (12 atoms): 750 s on 16 vCPUs (AMD EPYC).", "a crystal's single points in VASP, in r²SCAN+rVV10, r²SCAN, PBEsol and the LDA, with Bader's charges by critic2, 2 runs (12 atoms): 192 to 322 s each on 16 vCPUs (AMD EPYC).", "a crystal's HSE06 single point in VASP, after one in r²SCAN+rVV10, 2 runs (12 atoms): 929 to 1,123 s each on 32 vCPUs (AMD EPYC).", "a molecule's r²SCAN+rVV10 relaxation in VASP, and its single points in the other functionals, 2 runs (3 to 4 atoms): 344 to 457 s each on 16 vCPUs (AMD EPYC, Intel Xeon)."]}